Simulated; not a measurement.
{"formula": "Li5GaO4", "space_group": "Pmmn", "property": "spin–orbit splittings at the band edges", "method": {"name": "r²SCAN with spin–orbit coupling", "program": "dft", "known_error": "In our tests on 11 semiconductors with no atom heavier than tellurium, r²SCAN's split-off energies were typically 5% under the measured ones (in Carrier and Wei, arXiv:cond-mat/0403409), while its gaps are usually too narrow, and its spin splittings have had only one test against measurement (Sakano et al., arXiv:1205.3005)."}, "notes": ["The bands, and so the gap, were made self-consistent with spin–orbit coupling, with no atom moved.", "The crystal has an inversion, which with time reversal keeps every level twofold, so no band's spins are split.", "The remaining notes are on the crystal's structure and ground state.", "The gap in r²SCAN is typically 20 to 30% too narrow, by our tests."], "caution": "The crystal's structure or ground state is in some doubt; see the notes after the results.", "structure": {"origin_choice": 2, "cell": {"a": 6.333, "b": 6.494, "c": 4.634}, "sites": [["Li", "2a", 0.25, 0.25, 0.2123], ["Li", "8g", 0.01, 0.5522, 0.2528], ["Ga", "2b", 0.25, 0.75, 0.7729], ["O", "4e", 0.25, 0.5098, 0.9911], ["O", "4f", 0.5048, 0.25, 0.4408]], "relaxed_in": "r²SCAN", "starting_structure": "a guess, made by putting other elements into another crystal's structure, and relaxing or resizing it with learned potentials"}, "values": {"r²SCAN_gap_without_the_coupling_eV": 4.7, "r²SCAN_gap_with_the_coupling_eV": 4.7, "valence_top_at": "Γ", "conduction_bottom_at": "Γ", "valence_spin_splitting_meV": 0, "valence_spin_splitting_coefficient_α_eV_Å": 0, "conduction_spin_splitting_meV": 0, "conduction_spin_splitting_coefficient_α_eV_Å": 0}, "ground_state": {"method": "r²SCAN", "program": "dft", "energy_above_hull_meV_per_atom": 11, "magnetic_order": "none"}, "notes_on_the_results": {"notes": ["Without the coupling, neither edge is a threefold level that lies clear of the other bands, so no split-off energy is given.", "The remaining notes are on the crystal's structure and ground state.", "The crystal lies 11 meV per atom above another structure of this formula, a measured one (COD 1528895) in space group Pbca."]}, "run_times": {"this_property": ["r²SCAN+SOC single point with band energies (20 atoms, 48 k-points, with a search for the band edges over many further k-points): 9 s on 16 vCPUs (Intel Xeon)."]}}